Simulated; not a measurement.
{"formula": "Cr3Mn", "space_group": "P4/mmm", "property": "plasma frequency and Fermi velocity", "method": {"name": "r²SCAN", "program": "The DFT code and BoltzTraP2 26.3.1", "known_error": "In our tests on 28 metals, its plasma frequencies missed the measured ones by 13% in the median and were mostly too high, most of all in the magnets Fe and FeSn, at 1.7 and 2.6 times the measured."}, "notes": ["BoltzTraP2 interpolated the bands from 354 irreducible k-points. The sums over the Fermi surface are at 300 K, without spin–orbit coupling. The plasma frequency is Drude's, unscreened. All electrons are taken to have one mean free path λ, which isn't calculated. Correlations that make electrons heavier are left out.", "These are the figures of the magnetic order that is given, and can change much with that order.", "The remaining notes are on the crystal's structure and ground state.", "r²SCAN puts the magnetic metals Cr, Fe and Co too low in energy beside many of their compounds, so one that has been made can seem unstable, most of all where that element is among its competing phases.", "r²SCAN can give a metal moments that are too large, or that the real one lacks, and can choose the wrong order.", "r²SCAN's large moments on Cr made several metals' volumes over 5% too large in our tests."], "values": {"plasma_frequency_eV": 3.61, "rms_fermi_velocity_1e5_m_per_s": 3.76, "resistivity_times_mean_free_path_1e-16_ohm_m2": 15.1, "lowest_plasma_frequency_eV": 3.22, "highest_plasma_frequency_eV": 4.29, "resistivity_times_mean_free_path_along_best_axis_1e-16_ohm_m2": 11.0, "resistivity_times_mean_free_path_along_worst_axis_1e-16_ohm_m2": 18.6, "spin_polarisation_of_current_percent": 68}, "structure": {"cell": {"a": 2.99, "c": 6.034}, "sites": [["Cr", "1a", 0, 0, 0], ["Cr", "2h", 0.5, 0.5, 0.2473], ["Mn", "1b", 0, 0, 0.5]], "relaxed_in": "r²SCAN", "starting_structure": "a calculated one from the Alexandria database"}, "ground_state": {"method": "r²SCAN", "program": "dft", "energy_above_hull_meV_per_atom": 23, "magnetic_order": "ferrimagnetic"}, "notes_on_the_results": {"notes": ["The plasma frequency is 3.22 eV in the ab plane and 4.29 along c, with a root mean square of 3.61.", "The resistivity times λ is 18.6 × 10⁻¹⁶ Ω m² in the ab plane and 11.0 along c, with a harmonic mean of 15.1.", "The mean plasma frequency is 3.31 eV for the majority spin and 1.45 eV for the minority spin, which add in squares. In these sums the two spins have 0.31 and 0.16 states per eV and atom, with root-mean-square velocities of 4.26 and 2.57 × 10⁵ m/s. With one relaxation time, the current's spin polarisation is 68%, in favour of the majority spin."]}, "run_times": {"this_property": ["r²SCAN single point with band energies, 3 runs (4 atoms, 3,872 k-points, spin-polarised): from 9 s (bands at 135 k-points) to 11 s (bands at 320 k-points) on 16 vCPUs (AMD EPYC), summing to 30 s.", "BoltzTraP2, band interpolation and Boltzmann transport, 2 runs (4 atoms, 10 bands): 9 s (354 irreducible k-points) and 14 s (135 irreducible k-points) on 4 vCPUs (AMD EPYC).", "Together these used 9.5 vCPU-minutes."]}}